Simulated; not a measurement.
{"formula": "Sr2ScSbO6", "space_group": "P2_1/c", "property": "point defect", "of": {"defect": "N on O's site", "site": ["O", "4e", 0.3098, 0.2333, 0.0297]}, "method": {"name": "DD-RSH-CAM supercell at one k-point, with the atoms held where r²SCAN left them after a search in PBEsol, and corrected for its size", "program": "Our DFT code for the hybrid's energies, with VASP 6.6.1 for the search and the defect's orbitals, our DFT code for the band gap and the permittivities, and pydefect 0.10.1 for the correction", "known_error": "Four deep acceptors' levels were 0.4 to 1.2 eV deeper than measured. Those checks against measurement, and any on this hybrid's levels in the notes, took its energies from VASP, and weren't repeated with our DFT code's, which are used here."}, "notes": ["Charges from +1 to −1 were calculated, in a supercell of 80 atoms whose images lie 11.4 Å apart. There, at one mean-value k-point, away from Γ, VASP relaxed twelve defect structures with PBEsol, and then, with r²SCAN, the best at each charge that the defect held. A relaxation stops, often at its first step in the second functional, once it is predicted to gain under 4 meV more in the first or 8 meV in the second, and that gain is counted. One that runs out of steps may have up to 50 meV left. The size correction (after Kumagai and Oba) uses a static permittivity of 18 to 21 by axis. Of three sites it is on the one that is lowest at a charge of −1, by 0.01 and 0.01 eV in PBEsol. Its other charges were started only there, and on another site its levels may differ.", "Each charge's spin was chosen at a k-point that splits degenerate levels, and in PBEsol unless another came close there, so a higher one may be the true one. Only the nearest neighbours are listed, so longer bonds may be left out.", "In our tests on nine oxides of Zn, Cd or main-group metals, DD-RSH-CAM's gap was always wider than the measured one, by 0.7 eV on average. So this gap may be too wide, and levels may lie nearer one edge or both than is given.", "The remaining notes are on the crystal's structure and ground state.", "The gap in r²SCAN is typically 20 to 30% too narrow, by our tests."], "values": {"host_band_gap_eV": 7.33, "stable_charges": [1, 0, -1], "transition_levels": [{"charges": "+1/0", "above_valence_band_eV": null, "below_conduction_band_eV": null}, {"charges": "0/-1", "above_valence_band_eV": 3.4, "below_conduction_band_eV": 3.93}]}, "structure": {"cell": {"a": 5.7, "b": 5.689, "c": 9.848, "beta": 125.3}, "sites": [["Sr", "4e", 0.254, 0.0167, 0.7503], ["Sc", "2a", 0, 0, 0], ["Sb", "2d", 0.5, 0, 0.5], ["O", "4e", 0.2001, 0.0074, 0.2568], ["O", "4e", 0.2641, 0.7212, 0.0296], ["O", "4e", 0.3098, 0.2333, 0.0297]], "relaxed_in": "r²SCAN", "starting_structure": "a calculated one from the Materials Project"}, "ground_state": {"method": "r²SCAN", "program": "our DFT code", "energy_above_hull_meV_per_atom": 0, "magnetic_order": "none"}, "notes_on_the_results": {"notes": ["VASP then ran DD-RSH-CAM on three of the defect's structures and on the perfect cell, with the atoms held. Those are the states that were stable in r²SCAN or might become so, and the hybrid hasn't tested any other charge. The valence-band top is the perfect cell's highest level, moved by r²SCAN's step from its k-point to the true top, and the gap of 7.3 eV is DD-RSH-CAM's by our DFT code. These values leave out spin–orbit coupling, which hardly changes the ground state's gap. DD-RSH-CAM's share of exact exchange falls from 100% at short range to 26% at long range, which is the inverse of the crystal's electronic permittivity, and is half way between at 0.3 Å. Our DFT code then ran each of VASP's DD-RSH-CAM supercells again, with its own PAW files, starting from VASP's spins, and sought no other spin. The hybrid's energies and forces, the potentials for its size corrections and the perfect cell's levels are all our DFT code's. VASP's runs give only the shapes and heights of the defect's orbitals, which decide whether a state counts, and the atoms' shares of the spin.", "As the Fermi level rises through the gap, the defect's charge goes from +1 to 0, then −1. (0/−1) lies 3.40 eV above the valence-band top and 3.93 eV below the conduction-band bottom.", "At a charge of −1, it has 1 Sb at 1.96 Å, 1 Sc at 2.01 Å and 3 Sr at 2.60 to 2.77 Å, where O had 1 Sb at 1.98 Å, 1 Sc at 2.09 Å and 3 Sr at 2.58 to 2.86 Å. At a charge of 0, with one unpaired electron and 80% of the atoms' spin on one N, it has 1 Sb at 2.02 Å, 1 Sc at 2.15 Å and 3 Sr at 2.68 to 2.83 Å, where O had 1 Sb at 1.98 Å, 1 Sc at 2.09 Å and 3 Sr at 2.58 to 2.86 Å. At a charge of +1, with two unpaired electrons and 78% of the atoms' spin on one N, it has 1 Sb at 2.09 Å, 1 Sc at 2.23 Å and 3 Sr at 2.81 to 2.95 Å, where O had 1 Sb at 1.98 Å, 1 Sc at 2.09 Å and 3 Sr at 2.58 to 2.86 Å.", "With two or more holes, this defect may have a lower structure than the search found, since the atoms around it can then bond or move in more ways than were tried. So the values that this is likeliest to change aren't given, and the others are for the structures that were found."]}, "run_times": {"this_property": ["Our DFT code, r²SCAN DFPT permittivity and Born charges with their ground state (20 atoms, 36 k-points, further k-points of its own for the field's response): 17 s on 16 vCPUs (AMD EPYC).", "Our DFT code, RPA@r²SCAN dielectric matrix at one q-point with its ground state (20 atoms, 2 k-points, 1,087 empty bands, 150 eV screening cutoff): 34 s on 16 vCPUs (Intel Xeon).", "Our DFT code, DD-RSH-CAM single point (20 atoms, 24 k-points): 85 s on 16 vCPUs (Intel Xeon).", "Our DFT code, DD-RSH-CAM's screened stand-in single point with band energies (20 atoms, 24 k-points, bands at 3 k-points): 2.2 min on 16 vCPUs (Intel Xeon).", "Our DFT code, r²SCAN single point (20 atoms, 36 k-points): 11 s on 4 vCPUs (Intel Xeon 6975P-C).", "Our DFT code, HSE06 single point with band energies (20 atoms, 24 k-points, bands at 3 k-points): 95 s on 16 vCPUs (Intel Xeon).", "Our DFT code, r²SCAN single point with band energies (20 atoms, 80 k-points, bands at 4 k-points): 30 s on 4 vCPUs (Intel Xeon).", "Our DFT code, r²SCAN DFPT Γ-point phonons, permittivity and Born charges with their ground state (20 atoms, 36 k-points, further k-points of its own for the field's response): 43 s on 16 vCPUs (AMD EPYC).", "pydefect, finite-size charge corrections, 16 runs: 2 to 3 s each on 4 vCPUs, summing to 34 s.", "Our DFT code, DD-RSH-CAM single point of a supercell, 4 runs (80 atoms, 1 k-point): from 11 min to 30 min (both of those: spin-polarised) on 4 vCPUs (Intel Xeon), summing to 68 min.", "Its runs, timed or not, include those on the perfect crystal, and the semilocal search for the defect's structures."]}}